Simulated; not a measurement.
{"property": "XPS core-level shifts at a defect", "host": "silicon", "formula": "Si", "space_group": "Fd-3m", "defect": "In on a site of Si next to an interstitial F", "symbol": "In_Si–F_i(0)", "charge": 0, "series": ["Core-level shifts of In in silicon", "Core-level shifts of F in silicon", "Core-level shifts of the host's atoms around a guest on a site of Si next to an interstitial F in silicon"], "method": "Every value is calculated by DFT, and not measured, in the plane-wave PAW program VASP 6.6.1. The cell has 216 sites, on a lattice from r²SCAN in our DFT code, with one mean-value k-point, a cutoff of 410 eV and the PAW files F, In_d and Si_GW. The start is the lowest state of this charge in an earlier search of many sites, shapes and spins, in r²SCAN and HSE06. Its relaxation is in the meta-GGA r²SCAN, as a closed shell. That state's bonds, charges and core levels are used to choose at most three atoms, within 5.5 Å of the defect. On that structure, r²SCAN, the screened hybrid HSE06 and the GGA PBEsol give each one's binding energy as the difference of two total energies (ΔSCF), without and with a whole core hole. Its electron leaves the cell, the valence electrons relax, and the atoms and the other core electrons are held. The hole has no spin, and there is no spin–orbit coupling. Such an energy holds a constant of the PAW file, so only its shift is given, from a reference in the same supercell. Our own code aligns each cell with the perfect one by its far atoms' core levels, and takes out the potential of a charged defect's images, as Kumagai and Oba's point charges (Phys. Rev. B 89, 195205) in the crystal's calculated static permittivity. The warm-ups start from neutral atoms' density, which in a charged cell draws a harmless warning from VASP's mixer (BRMIX).", "definitions": "A positive shift is to a higher binding energy. It's that between two peaks of one sample, with one Fermi level, in the limit of few defects. A defect that moves the Fermi level also moves all the peaks together, which isn't counted. A charged defect's own potential is counted, with no screening by free carriers or by a nearby defect of the other sign. The initial-state part is from the Kohn–Sham core level in the ground state, and the screening part is the rest, which is negative where the electrons screen the hole better than at the reference. The final state is the one that an SCF with a closed shell reached, and there are no satellites, widths or intensities. Few atoms lie beside a dilute defect, so a shift doesn't show that its peak could be seen. A small v is a vacancy.", "lab_check": "This method missed its lab check, whose mark was a mean miss of 25%. On 36 shifts of a host's atom with one or two known bonds changed, r²SCAN's mean miss was 0.63 eV, or 56% of the measured shifts' mean size (59% in HSE06 and 52% in PBEsol). Of the 34 that were measured at 0.3 eV or more, it gave 33 the right sign and 1 almost no shift, but it gave the smaller shift of Si–H in silicon the wrong sign. All are lines of O, C, Si, Ge or As, so no metal's line was checked, and none was measured at a lone defect in a bulk crystal. They are of the same bond at a surface, at an interface or in a film, where its strain, screening and charge differ. Our shift was too large in 13 of the 14 where our defect was charged (mostly O–H), and too small in 15 of the 22 where it was neutral. On 6 shifts between two forms of a guest, mostly in heavily doped or implanted samples, r²SCAN's mean miss was 2.55 eV (89%), with every sign right. Most of that miss is from two shifts in SiO₂ between forms of opposite charge, which it made about 2.5 times too large.", "known_error": "In our tests in r²SCAN, a cell about twice as large moved 35 shifts at 16 charged defects by a mean 0.02 eV (1.5% of their mean size) and at most 0.08, and 12 shifts at 6 neutral ones by a mean 0.04 eV (6%) and at most 0.15, at a deep defect in silicon. A cutoff of 600 eV with harder PAW files for the light elements moved 20 shifts by a mean 0.01 eV (0.7%). Like atoms' core levels in the perfect cells differ by up to 0.04 eV, and mostly by under 0.01, so a shift of under 0.1 eV means little. Searching 61 defects again, with three times the random moves, found a lower state at 7 of their 183 stable charges (4%).", "notes": ["With one k-point, atoms that should be alike beside a deep defect in silicon can differ in their places and shifts, and the most shifted of them is the one given. ", "In our tests on a few gas molecules, the frozen core of this PAW file for Si made Si 2p shifts about 10% larger than all-electron ΔSCF's in PySCF with bonds to F or Cl, and about 20% with bonds to O."], "lines": [{"line": "In 3d", "atom": "In1", "which": "the defect's own In", "neighbours_in_r²SCAN": "1 F at 2.16 Å and 3 Si at 2.48 to 2.50 Å", "against": "the line of In_Si(-1) in the same crystal", "shift_eV": {"r²SCAN": 0.94, "HSE06": 0.95, "PBEsol": 0.83}, "agreement_between_methods": "The three methods agree on the sign. They span 0.12 eV, or 13% of their mean size.", "parts_in_r²SCAN_eV": {"initial_state": 0.73, "screening": 0.21}, "alignment_and_images_included_in_r²SCAN_eV": 0.23, "reference_sites_in_r²SCAN": [{"neighbours": "4 Si at 2.52 Å"}]}, {"line": "F 1s", "atom": "F2", "which": "the defect's own F", "neighbours_in_r²SCAN": "1 Si at 1.65 Å and 1 In at 2.16 Å", "against": "the line of F_i(+1) in the same crystal", "shift_eV": {"r²SCAN": -1.73, "HSE06": -1.74, "PBEsol": -1.63}, "agreement_between_methods": "The three methods agree on the sign. They span 0.11 eV, or 6% of their mean size.", "parts_in_r²SCAN_eV": {"initial_state": -1.77, "screening": 0.04}, "alignment_and_images_included_in_r²SCAN_eV": -0.19, "reference_sites_in_r²SCAN": [{"neighbours": "2 Si at 1.75 Å"}]}, {"line": "Si 2p", "atom": "Si3", "which": "the Si whose bonds the defect changes most, or one of several such, which is on or near a site of its own, 1.7 Å from the nearest part of the defect", "neighbours_in_r²SCAN": "1 F at 1.65 Å and 3 Si at 2.33 Å", "against": "the line of Si in the perfect crystal", "shift_eV": {"r²SCAN": 1.07, "HSE06": 1.09, "PBEsol": 0.93}, "agreement_between_methods": "The three methods agree on the sign. They span 0.16 eV, or 16% of their mean size.", "parts_in_r²SCAN_eV": {"initial_state": 0.82, "screening": 0.25}, "alignment_and_images_included_in_r²SCAN_eV": 0.04, "reference_sites_in_r²SCAN": [{"neighbours": "4 Si at 2.36 Å"}]}], "structure_in_r²SCAN": {"shape": "One In lies 0.82 Å from a 4-fold site of Si, with 1 F at 2.16 Å and 3 Si at 2.48 to 2.50 Å. One F lies between the sites, with 1 Si at 1.65 Å and 1 In at 2.16 Å. Those two atoms are 2.16 Å apart.", "largest_force_eV_per_Å": 0.03, "triplet_above_the_closed_shell_at_this_structure_and_k_point_eV": 1.02, "nearest_and_most_shifted_atoms": {"columns": "atom, x, y and z (Å from the defect's middle), and initial-state shift (eV; F 1s, In 3d and Si 2p) from its own site in the perfect crystal, or for one of the defect's own atoms from its reference", "rows": ["In1 0.488 -0.533 -0.805 +0.73", "F2 -0.488 0.533 0.805 -1.77", "Si3 -1.612 1.583 1.409 +0.82", "Si4 -1.495 -1.597 -1.839 -0.41", "Si5 1.563 1.447 -1.846 -0.43", "Si6 1.593 -1.634 1.152 -0.47", "Si7 0.004 2.806 2.556 -0.06", "Si8 -2.829 -0.049 2.541 -0.05", "Si9 -2.728 2.690 -0.313 +0.05", "Si10 0.014 -2.868 -3.101 +0.00", "Si11 2.835 -0.051 -3.107 -0.02", "Si12 2.869 -2.907 -0.305 -0.08", "Si13 1.369 1.299 3.773 +0.09", "Si14 -1.333 -1.410 3.773 +0.09", "Si15 2.768 -0.072 2.429 +0.00", "Si16 0.034 -2.811 2.429 -0.01", "Si17 -4.066 -1.415 1.058 +0.09", "Si18 -4.075 4.038 1.076 +0.10"]}, "references": {"F_i(+1)": "One F lies between the sites, with 2 Si at 1.75 Å. Of the host's other atoms, these have drawn apart: Si–Si from 2.36 to 3.50 Å.", "In_Si(-1)": "One In lies on a 4-fold site of Si, with 4 Si at 2.52 Å."}, "primitive_cell_Å": ["0.0000 2.7221 -2.7221", "-2.7221 -2.7221 0.0000", "0.0000 2.7221 2.7221"], "supercell_matrix": [[-3, -6, -3], [-3, 0, 3], [-3, 0, -3]], "nearest_image_Å": 16.3}, "run_times": ["r²SCAN relaxation in VASP, with core levels and a triplet's single point, 3 runs (216 to 217 atoms): 1,166 to 2,269 s each on 16 vCPUs (AMD EPYC).", "r²SCAN relaxation of the perfect cell in VASP, with core levels and Bader charges (216 atoms): 645 s on 16 vCPUs (AMD EPYC).", "r²SCAN single point in VASP, and its Bader charges in critic2 (216 atoms): 600 s on 16 vCPUs (AMD EPYC).", "r²SCAN single points without a core hole and with each, in VASP, from a semilocal warm-up, 4 runs (216 to 217 atoms): 562 to 4,070 s each on 16 vCPUs (AMD EPYC, Intel Xeon).", "HSE06 single point without a core hole, in VASP, from a semilocal warm-up, 4 runs (216 to 217 atoms): 1,353 to 2,145 s each on 16 vCPUs (AMD EPYC).", "HSE06 single point with a core hole, in VASP, from a semilocal warm-up, 6 runs (216 to 217 atoms): 1,402 to 2,231 s each on 16 vCPUs (AMD EPYC).", "PBEsol single points without a core hole and with each, in VASP, from a semilocal warm-up, 4 runs (216 to 217 atoms): 415 to 2,816 s each on 16 vCPUs (AMD EPYC).", "PBEsol single point without a core hole, in VASP, from a semilocal warm-up (216 atoms): 205 s on 16 vCPUs (AMD EPYC)."]}